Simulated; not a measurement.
{"formula": "NaInPaCl6", "space_group": "P-31c", "property": "Bader charges", "method": {"name": "r²SCAN+rVV10, with Bader's analysis of the density", "program": "our DFT code", "known_error": "In our tests on over 100 crystals, our DFT code's and VASP's mean charges of an element differed by 0.01 e in the median, and by about 0.3 e at most, in perchlorates, where our DFT code's match a calculation with all the electrons."}, "notes": ["A Bader charge is not an oxidation state: in a salt it's usually smaller, and in an alloy it also counts how the atoms share the space.", "Our own script averages the atoms' charges, and gives any maximum of the density on a bond between two like atoms of a non-metal or metalloid to those atoms.", "The values leave out spin–orbit coupling.", "The remaining notes are on the crystal's structure and ground state.", "Few compounds of Pa have been made, so a missing competing phase is likelier than usual.", "A partly filled 5f shell has several states in r²SCAN, and a calculation can end in one that is up to 0.1 eV per atom above the lowest, with another gap and another ranking of the magnetic orders.", "r²SCAN puts the filled 5f levels of protactinium too high and the empty ones too low, so the real gap may be much wider than r²SCAN's, as it was by 1.5 to 2 eV in our tests of three dioxides.", "With spin–orbit coupling a gap in r²SCAN+rVV10 is usually too narrow, so it needn't be nearer the real one than the gap without.", "r²SCAN+rVV10 can choose the wrong magnetic order, or give one to a crystal that really has none."], "caution": "The crystal's structure or ground state is in some doubt; see the notes after the results.", "values": {"mean_charges_e": {"Na": 0.88, "In": 0.85, "Pa": 2.49, "Cl": -0.71}, "mean_basin_volumes_Å3": {"Na": 9.1, "In": 31.1, "Pa": 19.7, "Cl": 35.7}}, "structure": {"cell": {"a": 7.095, "c": 12.917}, "sites": [["Na", "2c", "1/3", "2/3", 0.25], ["In", "2b", 0, 0, 0], ["Pa", "2d", "2/3", "1/3", 0.25], ["Cl", "12i", 0.0132, 0.3746, 0.6325]], "relaxed_in": "r²SCAN+rVV10", "starting_structure": "a calculated one from the Alexandria database"}, "ground_state": {"method": "r²SCAN+rVV10", "program": "our DFT code", "energy_above_hull_meV_per_atom": 18, "magnetic_order": "ferromagnetic", "kind_of_order_is_decided_in_this_method": false}, "notes_on_the_results": {"notes": ["The basins leave out 3% of the cell, where the density is under 0.001 electrons per bohr³.", "The remaining notes are on the crystal's structure and ground state.", "The ground state's moments on protactinium are the spins alone, without the orbital moments that spin–orbit coupling brings. The real moments on protactinium, and their order, may be quite different, or they may vanish.", "The magnetic order is undecided, since the lowest states are too close to rank with confidence. The spins lie 7.1 Å or more apart and hardly couple, so they would be paramagnetic at all but the lowest temperatures."]}, "run_times": {"this_property": ["Our DFT code, r²SCAN+rVV10 single point with Bader charges (18 atoms, 75 k-points, spin-polarised): 21 s on 16 vCPUs (AMD EPYC)."]}}